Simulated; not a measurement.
{"formula": "CsNaCd3O4", "space_group": "Cm", "property": "relaxed structure and formation energy", "method": {"name": "r²SCAN", "program": "dft", "known_error": "On oxides and halides in our tests, it missed measured formation enthalpies by 0.07 eV per atom and volumes by 1% on average. Its competing phases and elements may have used any of our builds. Put on one zero, their energies agreed within 0.13 meV per atom in nine of ten, but about one magnetic run in fifty ended in another state."}, "notes": ["A learned potential took the relaxation's first steps, and DFT finished it. No distortion of lower symmetry was looked for, except any that an order of spins or orbitals brings, so the crystal may be unstable against one.", "The hull is built from a list of measured and predicted phases of these elements, in the same method. Most of those were relaxed by a learned potential and then loosely by DFT, which in a few left the potential's cell as it was.", "A label such as Cd1 counts that element's sites, in the structure's order.", "The formation energy is relative to bcc Cs, bcc Na, hcp Cd and O₂ molecules.", "Our list of phases has no other structure of this formula, so none was compared.", "The gap of an oxide of Zn, Cd, In or tetravalent Sn in r²SCAN is often half the real one."], "values": {"formation_energy_eV_per_atom": -1.285, "energy_above_hull_meV_per_atom": 7, "cohesive_energy_eV_per_atom": 3.1, "band_gap_eV": 1.08, "gap_is_direct": true, "least_direct_gap_eV": 1.08, "density_g_per_cm3": 5.88, "volume_Å3_per_atom": 17.49, "magnetic_order": "none", "dimensions_of_bonding": 3, "is_polar": true, "nearest_neighbours_Å": {"Cd–O": 2.11, "Na–O": 2.26, "Cs–O": 3.19}, "neighbours": {"Cs": "8 O at 3.19 to 3.30 Å [CsO₈ cube]", "Na": "4 O (2 at 2.26, 1 at 2.27 and 1 at 2.43 Å) [NaO₄, with angles of 91, 112, 114 and 120°]", "Cd1, Cd2 and Cd3": "4 O at 2.11 to 2.37 Å [CdO₄, with angles of 89 to 120°]", "O1": "3 Cd (2 at 2.18 and 1 at 2.30 Å), 1 Na at 2.27 Å and 2 Cs at 3.22 Å", "O2": "3 Cd (1 at 2.16 and 2 at 2.21 Å), 1 Na at 2.43 Å and 2 Cs at 3.27 Å", "O3": "2 Cd at 2.11 and 2.20 Å, 2 Na at 2.26 Å and 2 Cs at 3.19 Å", "O4": "4 Cd (1 at 2.20, 2 at 2.24 and 1 at 2.37 Å) and 2 Cs at 3.30 Å"}, "shortest_distances_of_other_pairs_Å": {"Na–Cd": 3.08, "Cd–Cd": 3.22, "Cs–Na": 3.63, "Cs–Cd": 3.65, "Cs–Cs": 3.78, "Na–Na": 3.78}, "lowest_mixture_of_other_formulas": [{"formula": "CsNaCdO2", "space_group": "C2/c", "share_of_atoms": 0.556, "formation_energy_eV_per_atom": -1.32, "structure_is_from": "our own calculations"}, {"formula": "CdO", "space_group": "Fm-3m", "share_of_atoms": 0.444, "formation_energy_eV_per_atom": -1.257, "structure_is_from": "the Materials Project"}], "energy_above_that_mixture_meV_per_atom": 7}, "structure": {"cell": {"a": 12.934, "b": 3.775, "c": 9.11, "beta": 134.94}, "sites": [["Cs", "2a", 0, 0, 0], ["Na", "2a", 0.1862, 0, 0.5578], ["Cd", "2a", 0.3841, 0, 0.2062], ["Cd", "2a", 0.6374, 0, 0.8158], ["Cd", "2a", 0.8128, 0, 0.4498], ["O", "2a", 0.2394, 0, 0.8551], ["O", "2a", 0.4057, 0, 0.6276], ["O", "2a", 0.607, 0, 0.3688], ["O", "2a", 0.7773, 0, 0.1756]], "relaxed_in": "r²SCAN", "before_relaxation": {"source": "a calculated one, made by putting other elements into a structure from the Materials Project or the Crystallography Open Database and relaxing it with the learned potential PET-OMat", "space_group": "Cm", "cell": {"a": 13.21, "b": 3.787, "c": 9.341, "beta": 134.88}, "sites": [["Cs", "2a", 0, 0, 0], ["Na", "2a", 0.1829, 0, 0.5544], ["Cd", "2a", 0.3832, 0, 0.2008], ["Cd", "2a", 0.6351, 0, 0.8142], ["Cd", "2a", 0.8114, 0, 0.4475], ["O", "2a", 0.2394, 0, 0.8524], ["O", "2a", 0.4058, 0, 0.6306], ["O", "2a", 0.6052, 0, 0.3639], ["O", "2a", 0.7771, 0, 0.1765]]}}, "notes_on_the_results": {"notes": ["Through its 4 O, Na shares edges with 2 Cd, and corners with 2 Na (Na–O–Na 114°) and 6 Cd. Through their 4 O, Cd1 and Cd2 each share edges with 2 Cd, and corners with 3 Na and 5 Cd (Cd–O–Cd 104 to 164°). Through its 4 O, Cd3 shares edges with 2 Na, and corners with 8 Cd (Cd–O–Cd 104 to 164°). That count leaves out Cs.", "The relaxed crystal is itself among the listed phases, one built by analogy with a form of RbNaCd₃O₄.", "No moments survive from a start with parallel spins.", "The band gap is direct, at Γ."]}, "run_times": {"relaxation_and_ground_state": ["r²SCAN single point (9 atoms, 72 k-points, spin-polarised): 3 s on one H100 GPU.", "r²SCAN single point (9 atoms, 300 k-points): 16 s on 4 vCPUs (AMD EPYC).", "r²SCAN relaxation (9 atoms, 72 k-points, 5 steps): 7 s on 4 vCPUs (AMD EPYC 9R45).", "r²SCAN single point with band energies, 2 runs (9 atoms, 72 k-points): 6 s (bands at 5 k-points) and 14 s (bands at 138 k-points) on 4 vCPUs (AMD EPYC).", "Together these used 2.9 vCPU-minutes and 3 s of an H100."]}}